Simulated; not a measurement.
{"formula": "FeSe3O9", "space_group": "Cc", "property": "magnetic ordering temperature, exchange couplings and magnons", "method": {"name": "r²SCAN+U (U = 2.5 eV on Fe) fit to collinear orders' energies, with a classical Monte Carlo", "program": "The DFT code and UppASD 6.0.2", "known_error": "On oxides and fluorides with a U it was mostly too low, and came within a quarter of the measured ordering temperature for 7 of 9 in our first test but only 1 of 11 in a second, where it gave 0.1 to 2 times the measured one, and it was far too high for a ferromagnetic iodide."}, "notes": ["These values belong to the calculated collinear order, which may well not be the real one, and another order would have others.", "The couplings are from the energies of collinear orders, with the relaxed crystal held. 15 runs were made, in cells of up to 52 atoms. The k-meshes have 12 to 30 points.", "The model leaves out anisotropy, which can hold a collinear order against a small gain.", "The Curie–Weiss temperature is much rougher than an ordering temperature, and can have the wrong sign where couplings compete.", "A coupling's neighbours are the number of such pairs that an atom of its first site has, on average.", "With the same couplings, quantum spins S would have mean-field and Curie–Weiss temperatures (S + 1)/S times as large as these classical ones.", "With a U the couplings and magnons may still be too strong. Classical spins order too low, which can hide that in the temperature.", "The remaining notes are on the crystal's structure and ground state.", "In our tests on oxides, the gap in r²SCAN with a U missed measured ones by 0.5 eV on average, and was about as often too wide as too narrow.", "r²SCAN+U can choose the wrong magnetic order, or give one to a crystal that really has none."], "caution": "Some of these results are doubtful; see the notes after them.", "structure": {"cell": {"a": 14.088, "b": 6.277, "c": 10.263, "beta": 120.01}, "sites": [["Fe", "4a", 0, 0.2399, 0], ["Se", "4a", 0.107, 0.1056, 0.773], ["Se", "4a", 0.2435, 0.4863, 0.739], ["Se", "4a", 0.3907, 0.0489, 0.711], ["O", "4a", 0.0058, 0.1509, 0.8046], ["O", "4a", 0.0612, 0.0545, 0.5959], ["O", "4a", 0.1545, 0.3798, 0.7957], ["O", "4a", 0.1712, 0.3387, 0.1114], ["O", "4a", 0.2086, 0.0331, 0.3912], ["O", "4a", 0.273, 0.287, 0.6586], ["O", "4a", 0.3431, 0.4205, 0.3931], ["O", "4a", 0.4446, 0.0298, 0.8948], ["O", "4a", 0.4781, 0.1855, 0.684]], "relaxed_in": "r²SCAN+U (U = 2.5 eV on Fe)", "starting_structure": "a calculated one from the Alexandria database"}, "values": {"neel_temperature_K": null, "mean_field_temperature_K": null, "curie_weiss_temperature_K": -3.5, "model_keeps_the_order": false, "magnon_bandwidth_meV": null, "mean_spins_with_what_they_induce_μB": {"Fe": 4.0}, "chief_couplings": [{"pair": "Fe–Fe", "distance_Å": 5.95, "neighbours": 2, "spins": "opposed", "J_meV": -0.3}, {"pair": "Fe–Fe", "distance_Å": 6.08, "neighbours": 2, "spins": "opposed", "J_meV": -0.5}, {"pair": "Fe–Fe", "distance_Å": 6.28, "neighbours": 2, "spins": "parallel", "J_meV": 0.02}, {"pair": "Fe–Fe", "distance_Å": 6.31, "neighbours": 2, "spins": "opposed", "J_meV": 0.39}, {"pair": "Fe–Fe", "distance_Å": 7.71, "neighbours": 2, "spins": "parallel", "J_meV": 0.17}, {"pair": "Fe–Fe", "distance_Å": 7.71, "neighbours": 2, "spins": "parallel", "J_meV": 0.01}, {"pair": "Fe–Fe", "distance_Å": 8.81, "neighbours": 2, "spins": "opposed", "J_meV": -0.24}]}, "ground_state": {"method": "r²SCAN+U", "program": "dft", "energy_above_hull_meV_per_atom": 125, "magnetic_order": "antiferromagnetic"}, "notes_on_the_results": {"notes": ["They are fitted to E = −Σ J e·e over pairs of unit vectors, so a positive J favours parallel spins. There are 7 couplings, out to 8.8 Å, which take in those of longer bonds. The fit misses the energies by 0.00 meV per spin, where those energies span 1.9 meV per spin.", "All of one atom's couplings add up to: Fe +1.67 meV. In such a sum each counts as positive where it favours this order. In the model, parallel spins lie 1.3 meV per spin above this order, with the structure held.", "Cooled in UppASD, the model ends in a spiral or canted state, 0.07 meV per spin below this order. That gain is 7.7% of the cooled state's energy. In that state the Fe–Fe pairs at 6.31 Å that are opposed in this order have a mean cosine of +0.92, and the Fe–Fe pairs at 7.71 Å that are parallel in this order have a mean cosine of −0.65.", "In a classical Monte Carlo (UppASD) the cooled state orders at 3.6 K, against 6.9 K in mean field. Since that state isn't the collinear order that was calculated, neither of its temperatures is given as a value.", "The remaining notes are on the crystal's structure and ground state.", "Another structure of this formula, one from the Materials Project in space group P2_1/c, lies 69 meV per atom below the crystal."]}, "run_times": {"this_property": ["r²SCAN+U single point, 15 runs (spin-polarised): from 27 s (52 atoms, 12 k-points) to 2.0 min (52 atoms, 18 k-points) on 16 vCPUs (Intel Xeon), summing to 18 min.", "UppASD, classical Heisenberg Monte Carlo temperature scan with the model's ground state (2 spins and 14 couplings per cell, supercells of some thousands of spins): 47 s on 16 vCPUs (AMD EPYC).", "Together these used 4.9 vCPU-hours."]}}